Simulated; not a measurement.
{"formula": "Au2PdIn", "space_group": "P4/mmm", "property": "surface energy and work function", "of": {"face": "(0 0 1)", "terminations": ["2 Au, with PdIn at 2.11 Å beneath it as cut", "PdIn, with 2 Au at 2.10 Å beneath it as cut"]}, "method": {"name": "r²SCAN on a slab", "program": "dft", "known_error": "In our r²SCAN tests, work functions were 0.2 eV too low on average and up to 0.7 (37 faces of 16 crystals), and five elements' mean surface energies within 21% of measurement; compounds' are untested."}, "notes": ["The surface stress is rough: in our test on one face of a metal, it went from 0.8 to 1.9 N/m with the mesh and the thickness.", "The cut breaks 24.1 Au–In (2.93 Å) and 24.1 Au–Pd (2.93 Å) bonds per nm², for the two new faces together.", "The slab's two sides differ, so its energy and stress are their means, and any pair of numbers is in the order of the terminations.", "The slab is bare and stoichiometric. A learned potential (PET-OMat) chose its cut and starting positions, from which r²SCAN relaxed it, with its middle held. A reconstruction may have been missed, and no other thickness was tried.", "The values leave out spin–orbit coupling."], "values": {"mean_surface_energy_J_per_m2": 1.03, "work_function_eV": [4.94, 4.38], "mean_tensile_surface_stress_averaged_over_directions_N_per_m": 2.6, "outer_atoms_move_out_from_slab_middle_A": [{"Au": -0.03}, {"Pd": -0.13, "In": 0.18}]}, "structure": {"cell": {"a": 4.073, "c": 4.21}, "sites": [["Au", "2e", 0, 0.5, 0.5], ["Pd", "1a", 0, 0, 0], ["In", "1c", 0.5, 0.5, 0]], "relaxed_in": "r²SCAN", "starting_structure": "a calculated one from the Alexandria database", "slab": {"atoms": 16, "thickness_A": 16.8, "surface_cell": {"a": 4.07, "b": 4.07, "gamma": 90.0}}}, "ground_state": {"method": "r²SCAN", "program": "dft", "energy_above_hull_meV_per_atom": 2, "magnetic_order": "none"}, "run_times": {"this_property": ["The learned potential PET-OMat, first guess at the structure, which DFT may not use (4 atoms): 9 s on 4 vCPUs (AMD EPYC).", "The learned potential PET-OMat, screening and relaxations of candidate slabs, 3 runs (at most 112 atoms): from 33 s (1 face) to 89 s (13 faces) on 16 vCPUs (AMD EPYC), summing to 2.6 min.", "r²SCAN relaxation in a fixed cell, 4 runs (cell with vacuum): from 28 s (32 atoms, 49 k-points, 5 steps) to 70 s (28 atoms, 49 k-points, 4 steps) on 16 vCPUs, summing to 3.1 min.", "r²SCAN single point, 4 runs: from 16 s (8 atoms, 1,600 k-points) to 40 s (16 atoms, 182 k-points, cell with vacuum) on 16 vCPUs, summing to 1.9 min.", "r²SCAN single point, 4 runs: from 19 s (4 atoms, 3,136 k-points) to 98 s (4 atoms, 2,800 k-points) on 4 vCPUs (Intel Xeon), summing to 4.0 min.", "Together these used 2.3 vCPU-hours.", "These runs were for 4 cuts of its faces together."]}}